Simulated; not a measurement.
{"formula": "LaAgO2", "space_group": "P6_3/mmc", "property": "surface energy and band edges", "of": {"face": "(1 0 -1 0)", "termination": "AgO2, with 2 La at 1.10 Å beneath it as cut"}, "method": {"name": "r²SCAN on a slab, with HSE06 for the band edges that are marked so", "program": "dft", "known_error": "In our tests on ten faces, ionisation energies were on average 0.4 eV off in HSE06 and 0.8 in r²SCAN, and up to 1.1 and 1.7 too low (MgO), and seven faces' affinities 0.3 and 0.4 eV off on average, and up to 0.9 and 1.2; the surface energy is untested."}, "notes": ["The band edges are the crystal's own, and leave out the face's states in the gap.", "The cut breaks 8.5 La–O (2.44 Å) bonds per nm², for the two new faces together.", "The slab is bare and stoichiometric. A learned potential (PET-OMat) chose its cut and starting positions, from which r²SCAN relaxed it, with its middle held. A reconstruction may have been missed.", "The remaining notes are on the crystal's structure and ground state.", "r²SCAN puts Cu's and Ag's filled d levels too high, so such a compound's gap is typically 0.8 to 1.5 eV too narrow, and can close."], "values": {"surface_energy_J_per_m2": 0.62, "ionisation_energy_eV": 5.53, "electron_affinity_eV": 2.22, "ionisation_energy_hse06_eV": 6.09, "electron_affinity_hse06_eV": 1.85, "gap_at_face_eV": 2.91, "filled_surface_states_above_valence_top_eV": 0.4, "tensile_surface_stress_averaged_over_directions_N_per_m": 0.0, "outer_atoms_move_out_from_slab_middle_A": {"Ag": -0.28, "O": -0.24}}, "structure": {"cell": {"a": 3.82, "c": 12.306}, "sites": [["Ag", "2c", "1/3", "2/3", 0.25], ["La", "2a", 0, 0, 0], ["O", "4f", "1/3", "2/3", 0.0843]], "relaxed_in": "r²SCAN", "starting_structure": "a calculated one from the Materials Project", "slab": {"atoms": 48, "thickness_A": 19.8, "surface_cell": {"a": 3.82, "b": 12.31, "gamma": 90.0}}}, "ground_state": {"method": "r²SCAN", "program": "dft", "energy_above_hull_meV_per_atom": 23, "magnetic_order": "none"}, "run_times": {"this_property": ["The learned potential PET-OMat, first guess at the structure, which DFT may not use (8 atoms): 7 s on 4 vCPUs (AMD EPYC).", "The learned potential PET-OMat, screening and relaxations of candidate slabs, 3 runs (at most 128 atoms): from 33 s (1 face) to 8.1 min (13 faces) on 16 vCPUs (AMD EPYC), summing to 10 min.", "r²SCAN relaxation in a fixed cell, 6 runs (cell with vacuum): from 28 s (32 atoms, 10 k-points, 5 steps) to 2.5 min (96 atoms, 6 k-points, 4 steps) on 16 vCPUs (Intel Xeon), summing to 7.3 min.", "r²SCAN single point, 6 runs: from 17 s (8 atoms, 96 k-points) to 1.7 min (32 atoms, 12 k-points, cell with vacuum) on 4 vCPUs (Intel Xeon), summing to 3.8 min.", "r²SCAN single point, 6 runs (cell with vacuum): from 19 s (72 atoms, 8 k-points) to 76 s (96 atoms, 6 k-points) on 16 vCPUs, summing to 4.3 min.", "r²SCAN single point with band energies, 3 runs (cell with vacuum): from 62 s (48 atoms, 12 k-points, bands at 21 k-points) to 99 s (72 atoms, 8 k-points, bands at 14 k-points) on 16 vCPUs, summing to 4.3 min.", "r²SCAN single point with band energies, 2 runs (8 atoms, bands at 1 k-point): 8 s (50 k-points) and 9 s (72 k-points) on 4 vCPUs (Intel Xeon).", "HSE06 single point with band energies (8 atoms, 50 k-points, bands at 4 k-points): 7 s on 16 vCPUs (AMD EPYC).", "HSE06 single point, 3 runs (cell with vacuum): from 32 s (32 atoms, 4 k-points) to 2.6 min (64 atoms, 2 k-points) on 16 vCPUs, summing to 4.2 min.", "Together these used 8.4 vCPU-hours.", "These runs were for 3 cuts of its faces together."]}}